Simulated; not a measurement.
{"formula": "RbIrHCl6", "space_group": "Pm", "property": "band gap", "method": {"name": "HSE06, without phonons or spin–orbit coupling", "program": "The DFT code (and the DFT code for the ground state's spin–orbit coupling)", "known_error": "In our one test on a magnet of a 4d or 5d metal HSE06's gap was about 2 eV wider than the measured one, and in 44 magnetic insulators of 3d metals it missed by 0.7 eV on average."}, "notes": ["Whether the gap is direct is judged in the zone of the magnetic cell, which is twice as large as the crystal's primitive cell and folds its bands.", "Spin–orbit coupling, which is left out, may change this gap.", "An atomic sphere holds only a third to three quarters of a 4d or 5d ion's spin.", "The remaining notes are on the crystal's structure and ground state.", "The magnetic orders were compared without spin–orbit coupling, which is strong on Ir, and can change which is lowest.", "r²SCAN+rVV10 can choose the wrong magnetic order, or give one to a crystal that really has none."], "values": {"band_gap_eV": 1.45, "gap_type": "direct", "least_direct_gap_eV": 1.45, "band_gap_with_spin_orbit_eV": null, "sizes_of_the_largest_moments_within_atomic_spheres_μB": {"Ir": 0.56}}, "structure": {"cell": {"a": 6.043, "b": 6.723, "c": 6.089, "beta": 112.25}, "sites": [["Rb", "1a", 0, 0, 0], ["Ir", "1b", 0.2522, 0.5, 0.7487], ["H", "1b", 0.7212, 0.5, 0.7165], ["Cl", "1b", 0.0051, 0.5, 0.9652], ["Cl", "1b", 0.4994, 0.5, 0.5271], ["Cl", "2c", 0.0145, 0.2551, 0.5058], ["Cl", "2c", 0.4875, 0.2557, 0.9952]], "relaxed_in": "r²SCAN+rVV10", "starting_structure": "a calculated one from the Alexandria database"}, "ground_state": {"method": "r²SCAN+rVV10", "program": "The DFT code, and the DFT code for spin–orbit coupling, in r²SCAN's locally collinear form", "energy_above_hull_meV_per_atom": 47, "band_gap_eV": 0.35, "band_gap_with_spin_orbit_eV": 0.47, "magnetic_order": "antiferromagnetic"}, "notes_on_the_results": {"notes": ["HSE06 with spin–orbit coupling isn't set up here for magnets. The change that the coupling makes in r²SCAN+rVV10 would leave a gap of 1.55 eV, but what it does to this partly filled shell there needn't hold in HSE06.", "The remaining notes are on the crystal's structure and ground state.", "The crystal's relaxation began in space group P1 with 9 atoms in the primitive cell, and ended within 0.03 Å of the higher symmetry of space group Pm.", "Spin–orbit coupling takes the ground state's largest spin moment from 0.50 to 0.28 μB.", "The two runs' gaps are 0.47 eV with the coupling and 0.37 eV without it. The gap with the coupling is given as it stands, so its difference from the ground state's own gap includes the change of PAW data. The spins' common axis was held where it started, and another may be lower in energy.", "With spin–orbit coupling, Ir's spin density can point many ways within each atom, and r²SCAN has no unique form for that. The run with it takes the locally collinear form, which follows the spin's direction at each point. The gap and Ir's spin can depend strongly on that choice, and on the code. The projected form, which is the DFT code's default and takes only the spin along one axis, tends to give narrower gaps, and the multicollinear form wider ones. None is known to be the most accurate."]}, "run_times": {"this_property": ["HSE06 single point with band energies (18 atoms, 18 k-points, bands at 6 k-points, spin-polarised): 66 s on 16 vCPUs (Intel Xeon)."]}}